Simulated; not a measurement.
{"title": "Diffusion of Ru through HfN, by Hf vacancies", "series": ["Guests in HfN, on the Hf site", "Ru in conducting nitrides, on a metal's site"], "method": "Plane-wave PAW DFT in our DFT code, in a neutral periodic cell of the ideal crystal, of fixed size, at 0 K, with no zero-point energy or spin–orbit coupling. The learned potential PET-OMat-S 1.0 proposed starting structures, and gives none of the values. r²SCAN relaxed them with quicker settings: a 2×2×2 k-mesh, a smearing of 0.2 eV, coarser grids, larger cores for a host's late metals, and plane waves that fade out around 390 eV. r²SCAN's energies are single points at those structures, on a 6×6×6 mesh (interpolated from a coarser one) with that cutoff at 510 eV and a search for lower electronic and magnetic states, and are extrapolated from a smearing of 0.1 eV to none. PBEsol, RPBE and optB86b-vdW gave single points on the coarse mesh, with spin only where r²SCAN has moments and with those structures stretched to each one's own lattice, and take r²SCAN's correction for the mesh. HSE06 did likewise at r²SCAN's lattice, for r²SCAN's lowest form and highest saddle alone, though a hybrid on so coarse a mesh is unreliable in a conductor.", "search": "The potential found 10 forms and tried 93 paths between them. r²SCAN then made 12 relaxations, screened the saddles that could matter by single points, and made 8 climbing-image elastic bands, from bent starts. No saddle's vibrations were calculated. The search allows one vacancy, within 5.8 Å of the guest, and at most one host atom on a wrong site, so it leaves out clusters of vacancies. This is diffusion through the perfect lattice, while in a real film grain boundaries are often much faster.", "definitions": "The migration barrier is the highest saddle of the lowest path found on which the guest can travel without end, over the defect's lowest form. The pair has to travel as a whole, so the vacancy must also get round the guest, or leave it and come back. A binding energy is positive where the two attract. The activation energies are the highest saddle over the lone guest on its site, with and without the cost of making the vacancy, and hold at low temperature while few guests are paired. But where a vacancy costs less than the binding energy, most guests on these sites are paired in equilibrium, so the one with equilibrium vacancies counts from the pair, and equals the migration barrier. Clusters aren't allowed for. A guest that prefers another sort of site has to pay that difference too. A removed host atom goes to a reservoir at either of two limits. Each is where the host meets that pure element (hexagonal close-packed Hf; N₂ gas) or, if that comes first, where the other element's vacancies cost nothing. Each method has its own limits, which are named as in r²SCAN. These are outer bounds, which ignore antisites, the host's other compounds and any that the guest would form. A relaxation volume is by how much the defect would swell a free crystal, and directions are on the conventional cell's three axes.", "known_errors": "Against measurements, the main method's activation energies with equilibrium vacancies, taken at a pure element's chemical potential or midway between the two and not at these records' narrower limits, were 51% off on average (2.25 eV, and at worst 101% too high, for Mo in MoSi₂) for 10 cases in TiC, ZrC, NbC, NiAl, MoSi₂, TiSi₂, CoSi₂ and TiN, and 9 were too high. That misses our mark for the values. The other functionals erred alike. The cell's size and the search's limits explain a part. The rest, which wasn't tested, is probably that real samples are off stoichiometry, and diffuse by clusters of defects or along boundaries. So diffusion in a real film may be many decades faster. The barrier wasn't checked apart from the other terms. In tests, a final mesh 1.6 times as dense moved 9 barriers by 0.01 eV on average (0.4% of their size, and 0.03 eV at most), and 21 vacancies' formation energies by 0.03 eV on average (1.4% of their size, and 0.13 eV at most). Cells of twice the size moved 14 barriers by 0.09 eV on average (3.0% of their size, and 0.39 eV at most), and 12 vacancies' formation energies by 0.07 eV on average (2.3% of their size, and 0.29 eV at most). VASP in our DFT code's place moved 7 barriers by 0.01 eV on average (0.3% of their size, and 0.02 eV at most), and 4 vacancies' formation energies by 0.01 eV on average (0.3% of their size, and 0.02 eV at most). The search can miss a lower path or form. Of 53 routes that a test searched again, twice as hard and with other potentials, 4 ended with a saddle or a resting form over 0.1 eV lower, and 2 with one that much higher, by up to 23% of the barrier. Binding energies are less sure in proportion. The denser mesh moved 7 of them by 0.03 eV on average (9% of their size, and 0.06 eV at most), and the larger cells moved 10 by 0.04 eV (10%, and 0.14 eV at most).", "doubts": ["Some of these results are doubtful; see the notes after them."], "host": {"name": "HfN", "structure": "rock salt", "space_group": "Fm-3m (225)", "r²SCAN lattice constants, Å": [4.526, 4.526, 4.526], "r²SCAN bulk modulus, GPa": 282, "supercell": "128 sites, at least 12.8 Å from their images", "formation energy, eV per atom": {"r²SCAN": -1.88, "PBEsol": -1.88, "RPBE": -1.46, "optB86b-vdW": -1.88}, "r²SCAN mean Bader charges, e": {"Hf": 2.02, "N": -2.02}, "r²SCAN chemical potentials, in eV from the pure elements'": {"Hf-rich (where N vacancies cost nothing)": {"Hf": -0.43, "N": -3.33}, "N-rich (where Hf vacancies cost nothing)": {"Hf": -1.31, "N": -2.44}}}, "values": {"migration barrier, eV": {"r²SCAN": 2.71, "PBEsol": 2.75, "RPBE": 2.48, "optB86b-vdW": 2.71, "HSE06": 2.74}, "vacancy's formation energy, eV": {"against pure Hf": {"r²SCAN": 1.31, "PBEsol": 2.24, "RPBE": 1.14, "optB86b-vdW": 1.97}, "Hf-rich (where N vacancies cost nothing)": {"r²SCAN": 0.89, "PBEsol": 1.9, "RPBE": 0.77, "optB86b-vdW": 1.66}, "N-rich (where Hf vacancies cost nothing)": {"r²SCAN": 0.0, "PBEsol": 0.0, "RPBE": 0.0, "optB86b-vdW": 0.0}}, "activation energy with equilibrium vacancies, eV": {"Hf-rich (where N vacancies cost nothing)": {"r²SCAN": 3.64, "PBEsol": 4.65, "RPBE": 3.26, "optB86b-vdW": 4.38}, "N-rich (where Hf vacancies cost nothing)": {"r²SCAN": 2.76, "PBEsol": 2.75, "RPBE": 2.5, "optB86b-vdW": 2.72}}, "binding energy of the lowest pair, eV": {"r²SCAN": -0.04, "PBEsol": 0.0, "RPBE": -0.02, "optB86b-vdW": -0.01}, "activation energy at a fixed concentration of vacancies, eV": {"r²SCAN": 2.76, "PBEsol": 2.75, "RPBE": 2.5, "optB86b-vdW": 2.72}, "the path's highest hop that moves the guest": {"in which": "an atom of Hf moves 1.69 Å and the guest moves 1.17 Å", "its top over the lowest pair, eV": {"r²SCAN": 2.71, "PBEsol": 2.77, "RPBE": 2.48, "optB86b-vdW": 2.71, "HSE06": 2.74}}, "directions": "That barrier is for travel in all three dimensions.", "agreement": "r²SCAN, PBEsol, RPBE and optB86b-vdW put the migration barrier from 2.48 to 2.75 eV, a spread of 10% of r²SCAN's value."}, "rates": {"about": "Each is log₁₀ of a rate in s⁻¹, as ν exp(−E/kT) with that functional's energy. ν is 4.2 THz, the frequency in a sine-shaped well of the limiting hop's r²SCAN height, length and mass. That leaves out the entropy and the number of equivalent hops, which can add two or more decades, and an error of 0.1 eV is 0.75 decades at 400 °C.", "one pair's passages over the highest saddle": {"100 °C": {"r²SCAN": -24.0, "PBEsol": -24.6, "RPBE": -20.9, "optB86b-vdW": -24.0}, "400 °C": {"r²SCAN": -7.7, "PBEsol": -8.0, "RPBE": -5.9, "optB86b-vdW": -7.7}, "800 °C": {"r²SCAN": -0.1, "PBEsol": -0.3, "RPBE": 1.0, "optB86b-vdW": -0.1}}}, "the lowest form, in r²SCAN": {"form": "The guest lies off the sites, 0.74 Å from the nearest. Empty sites: Hf (0.7 Å from the guest), Hf (6.0 Å from the guest).", "guest's nearest atoms' distances, Å": {"N": [2.0, 2.16, 2.28], "Hf": [2.56]}, "guest's Bader charge, e": -0.05, "guest's Bader volume, Å³": 15.7, "guest's moment, μB": 0.0, "relaxation volume, Å³": 1.0, "atoms around the guest (x y z from it, Å)": "N 0.25 -0.41 -1.94; N 0.25 2.03 0.68; N -2.16 -0.39 0.64; Hf 0.23 1.90 -1.69; Hf -2.01 -0.36 -1.67; N 2.65 -0.42 0.67; Hf -1.98 1.85 0.57; N 0.27 -2.79 0.64; Hf 2.44 -0.37 -1.61; N 0.26 -0.38 2.95; Hf 0.24 -2.59 -1.62; Hf 2.42 1.80 0.53; Hf -1.95 -2.58 0.58; N -2.08 1.92 -1.71; Hf 0.29 1.85 2.90; Hf -1.97 -0.37 2.84"}, "the highest saddle, in r²SCAN": {"on a hop in which": "an atom of Hf moves 1.69 Å and the guest moves 1.17 Å", "guest's nearest atoms' distances, Å": {"N": [2.0, 2.09, 2.37], "Hf": [2.57]}, "guest's Bader charge, e": -0.2, "guest's Bader volume, Å³": 15.8, "guest's moment, μB": 0.0, "relaxation volume, Å³": 5.6, "atoms around the guest (x y z from it, Å)": "N 0.14 0.43 -1.95; N 0.14 -2.00 0.62; N -2.24 0.47 0.61; Hf 0.16 -1.88 -1.75; Hf -2.09 0.42 -1.66; N 2.61 0.40 0.70; Hf 1.46 2.09 1.16; Hf -2.09 -1.80 0.55; N 0.29 0.47 2.78; Hf 2.33 0.45 -1.59; Hf 2.36 -1.81 0.54; N -0.09 3.03 0.40; Hf 0.13 2.64 -1.70; N -2.13 -1.87 -1.73; Hf 0.17 -1.83 2.81; Hf -1.96 0.50 2.78; Hf -2.13 2.67 0.60; N 2.42 -1.84 -1.72"}, "path": {"about": "Energies here are r²SCAN's with the quicker settings, over form A, which is the lowest with the final ones. These hops can be repeated without end, and each round advances the guest by 1.6 Å along [0 1 1] on average.", "forms": {"A": {"energy, eV": 0.0, "form": "The guest lies off the sites, 0.74 Å from the nearest. Empty sites: Hf (0.7 Å from the guest), Hf (6.0 Å from the guest)."}, "B": {"energy, eV": 0.27, "form": "The guest is on a site of Hf, 0.37 Å from its centre. Empty site: Hf (3.0 Å from the guest)."}, "C": {"energy, eV": 0.28, "form": "The guest is on a site of Hf, 0.39 Å from its centre. Empty site: Hf (2.9 Å from the guest)."}, "D": {"energy, eV": 2.31, "form": "The guest lies off the sites, 0.78 Å from the nearest. Empty or shared sites: Hf (0.8 Å from the guest), Hf (3.8 Å from the guest), Hf (3.9 Å from the guest). An atom of Hf (2.7 Å from the guest) lies off the sites, 1.96 Å from an atom of N."}, "E": {"energy, eV": 0.31, "form": "The guest lies off the sites, 0.71 Å from the nearest. Empty sites: Hf (0.7 Å from the guest), Hf (2.5 Å from the guest)."}}, "hops": [{"from": "B", "to": "C", "in which": "the guest moves 0.43 Å", "top, eV": 0.28}, {"from": "C", "to": "D", "in which": "an atom of Hf moves 1.69 Å and the guest moves 1.17 Å", "top, eV": 2.67}, {"from": "D", "to": "C", "in which": "an atom of Hf moves 1.69 Å and the guest moves 1.17 Å", "top, eV": 2.67}, {"from": "C", "to": "E", "in which": "the guest moves 0.41 Å", "top, eV": 0.33}, {"from": "E", "to": "E", "in which": "the guest moves 1.79 Å", "top, eV": 1.36}, {"from": "E", "to": "C", "in which": "the guest moves 0.41 Å", "top, eV": 0.33}, {"from": "C", "to": "B", "in which": "the guest moves 0.43 Å", "top, eV": 0.28}]}, "notes_on_the_results": {"doubts": ["The search stopped with hops still untried that might give a lower path."]}, "run_times": ["r²SCAN relaxation of the perfect supercell, in our DFT code (128 atoms): 129 s on 16 vCPUs (AMD EPYC).", "r²SCAN single points at the full cutoff, on the fine mesh with a search for lower electronic states, and on the coarse mesh, in our DFT code (128 atoms): 49 s on one H100.", "single points in PBEsol, RPBE, optB86b-vdW, in our DFT code, 4 runs (127 to 128 atoms): 206 to 3,025 s each on 8 vCPUs (AMD EPYC).", "relaxations of a reference crystal or molecule in each functional, in our DFT code, 8 runs (2 atoms): 8 to 22 s each on 8 vCPUs (AMD EPYC).", "a search for forms and paths with the learned potential PET-OMat-S 1.0, which only proposes structures (127 atoms): 1,151 s on 8 vCPUs (Intel Xeon).", "a stretch of the search for the lowest path, which is many r²SCAN relaxations and elastic bands, in our DFT code, 8 runs (127 atoms): 2,038 to 10,421 s each on 16 vCPUs (AMD EPYC).", "r²SCAN single points at the full cutoff, on the fine mesh with a search for lower electronic states, and on the coarse mesh, in our DFT code, 6 runs (127 to 128 atoms): 830 to 3,191 s each on 32 vCPUs (Intel Xeon).", "single points in HSE06, in our DFT code (127 atoms): 96 s on one H100.", "a search for single sites' forms with the learned potential PET-OMat-S 1.0, which only proposes structures, 2 runs (127 to 128 atoms): 261 to 274 s each on 4 vCPUs (AMD EPYC, Intel Xeon).", "r²SCAN relaxations of one site, in our DFT code, 2 runs (127 to 128 atoms): 121 to 2,478 s each on 8 vCPUs (AMD EPYC, Intel Xeon)."]}